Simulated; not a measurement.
{"formula": "BaSr3Co4O12", "space_group": "P1", "property": "surface energy and band edges", "of": {"face": "(0 0 1)", "terminations": ["Sr, with O at 0.18 Å beneath it as cut", "Ba, with O at 0.16 Å beneath it as cut"]}, "method": {"name": "r²SCAN+U (U = 2.3 eV on Co) on a slab", "program": "dft"}, "notes": ["The cut breaks 11.2 Ba–O (2.68 to 2.84 Å) and 11.2 Sr–O (2.75 to 2.77 Å) bonds per nm², besides 3.7 Ba–O (3.35 Å) and 3.7 Sr–O (3.25 Å) contacts, for the two new faces together.", "The slab's two sides differ, so its energy and stress are their means, and any pair of numbers is in the order of the terminations.", "With a U, the d or f electrons at a face may have several states, and no other was sought.", "The slab is bare and stoichiometric. A learned potential (PET-OMat) chose its cut.", "The remaining notes are on the crystal's structure and ground state.", "In our tests on oxides, the gap in r²SCAN with a U missed measured ones by 0.5 eV on average, and was about as often too wide as too narrow.", "r²SCAN+U can choose the wrong magnetic order, or give one to a crystal that really has none.", "With a U, an order of the d orbitals can distort a crystal far more than it really does."], "caution": "Some of these results are doubtful; see the notes after them.", "structure": {"cell": {"a": 4.857, "b": 5.493, "c": 9.395, "alpha": 90.08, "beta": 90.67, "gamma": 90.04}, "sites": [["Ba", "1a", 0, 0, 0], ["Sr", "1a", 0.012, 0.5001, 0.5017], ["Sr", "1a", 0.5037, 0.4987, 0.1692], ["Sr", "1a", 0.5166, 0.9993, 0.6674], ["Co", "1a", 0.1764, 0.4996, 0.8305], ["Co", "1a", 0.3529, 0.9996, 0.3406], ["Co", "1a", 0.6764, 0.4997, 0.8301], ["Co", "1a", 0.8534, 0.9999, 0.3404], ["O", "1a", 0.0954, 0.2273, 0.2662], ["O", "1a", 0.1058, 0.7722, 0.2661], ["O", "1a", 0.1191, 0, 0.4922], ["O", "1a", 0.4083, 0.4997, 0.6797], ["O", "1a", 0.4327, 0.7234, 0.908], ["O", "1a", 0.4354, 0.2757, 0.9077], ["O", "1a", 0.5892, 0.0004, 0.1886], ["O", "1a", 0.6084, 0.2252, 0.4153], ["O", "1a", 0.6175, 0.7742, 0.4149], ["O", "1a", 0.9144, 0.7223, 0.752], ["O", "1a", 0.9173, 0.2769, 0.7519], ["O", "1a", 0.9367, 0.5, 0.9827]], "relaxed_in": "r²SCAN+U (U = 2.3 eV on Co)", "starting_structure": "a calculated one from the Alexandria database", "slab": {"atoms": 120, "thickness_A": 28.2, "surface_cell": {"a": 4.86, "b": 10.99, "gamma": 90.0}}}, "values": {"mean_surface_energy_J_per_m2": null, "ionisation_energy_eV": null, "electron_affinity_eV": null}, "ground_state": {"method": "r²SCAN+U", "program": "dft", "energy_above_hull_meV_per_atom": 8, "magnetic_order": "antiferromagnetic", "kind_of_order_is_decided_in_this_method": false}, "notes_on_the_results": {"notes": ["Those differ slightly, which adds to the error of any difference between the runs, and can by itself fail a check.", "As cut, the slab has an electric field inside, from a polar cut or from charge that passes between its sides, and it wasn't relaxed. Another termination of this face needn't have one. Such a field tilts a slab's levels, and makes its energy depend on its thickness. So its figures are unreliable, and none is given as a value.", "The remaining notes are on the crystal's structure and ground state.", "The crystal's structure is within 0.1 Å of space group Pm.", "The crystal's relaxation began in space group Pm with 20 atoms in the primitive cell, and didn't keep that symmetry.", "The magnetic order is undecided, since the lowest states are too close to rank with confidence."], "on_the_method": {"known_error": "None applies, since it gives no value."}}, "run_times": {"this_property": ["The learned potential PET-OMat, first guess at the structure, which DFT may not use (40 atoms): 12 s on 4 vCPUs (Intel Xeon).", "The learned potential PET-OMat, screening and relaxations of candidate slabs, 5 runs: from 76 s (at most 96 atoms, 1 face) to 6.2 min (at most 200 atoms, 8 faces) on 16 vCPUs, summing to 16 min.", "r²SCAN+U single point, 13 runs (spin-polarised): from 36 s (40 atoms, 30 k-points) to 5.0 min (120 atoms, 10 k-points, cell with vacuum) on 16 vCPUs, summing to 33 min.", "r²SCAN+U relaxation in a fixed cell, 6 runs (spin-polarised): from 1.7 min (40 atoms, 30 k-points, 6 steps) to 11 min (120 atoms, 8 k-points, cell with vacuum, 7 steps) on 16 vCPUs (AMD EPYC), summing to 32 min.", "r²SCAN+U single point with band energies, 3 runs (spin-polarised): from 26 s (40 atoms, 20 k-points, bands at 1 k-point) to 9.8 min (120 atoms, 10 k-points, bands at 22 k-points, cell with vacuum) on 16 vCPUs (AMD EPYC), summing to 19 min.", "HSE06 single point with band energies (40 atoms, 20 k-points, bands at 5 k-points, spin-polarised): 2.2 min on 32 vCPUs (AMD EPYC).", "HSE06 single point, with its SCF unconverged, 4 runs (80 atoms, 6 k-points, spin-polarised, cell with vacuum): 22 to 31 min each on 32 vCPUs (Intel Xeon), summing to 1.7 h.", "r²SCAN+U single point, with its SCF unconverged, 5 runs (120 atoms, spin-polarised, cell with vacuum): from 60 min (10 k-points) to 6.9 h (36 k-points) on 32 vCPUs, summing to 14 h.", "r²SCAN+U single point, out of memory, 2 runs (120 atoms, spin-polarised, cell with vacuum): 18 s (10 k-points) and 43 s (36 k-points) on 32 vCPUs (Intel Xeon).", "r²SCAN+U single point (120 atoms, 10 k-points, spin-polarised, cell with vacuum): 4.4 h on 32 vCPUs (Intel Xeon).", "Together these used 661 vCPU-hours.", "These runs were for 5 cuts of its faces together."]}}